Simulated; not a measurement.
{"formula": "NaUTiO5", "space_group": "C2/c", "property": "effective masses", "method": {"name": "r²SCAN+U without spin–orbit coupling or phonons, as the bare bands' conductivity masses, averaged over each edge's carriers at 300 K", "program": "The DFT code and BoltzTraP2 26.3.1"}, "notes": ["A carrier's mass is the harmonic mean over directions.", "The distance to the next band is the least at one k-point, among the states within 0.1 eV of the edge.", "The moments are held in their order, which a real crystal may have lost at 300 K. Another order, even of nearly the same energy, can halve or double a heavy mass.", "Values are capped at 50 mₑ. A heavier mass is only rough, and the interpolation's noise can make it far too light.", "These masses can depend strongly on the U, and with the same U two codes differed by a quarter in one of our tests. Real carriers in such a crystal may hop as small polarons, which are left out.", "In reality an actinide's 5f bands are much changed by spin–orbit coupling and by correlation, which are left out, so the figures for any edge that is made of them are only a rough guide.", "Coordinates of k are in the reciprocal axes of the conventional cell.", "The remaining notes are on the crystal's structure and ground state.", "The ground state's moments on uranium are the spins alone, without the orbital moments that spin–orbit coupling brings. The real moments on uranium, and their order, may be quite different, or they may vanish.", "In our tests on UO₂, CeO₂ and CeF₃, the gap in r²SCAN+U was about 1 to 3 eV too narrow (against the measured gaps in Chen and Kaltsoyannis, J. Phys. Chem. C 126, 11426, 2022; Lukens et al., Chemical Science, 2023; and Itoh et al., Journal of Luminescence, 2009).", "With spin–orbit coupling a gap in r²SCAN+U is usually too narrow, so it needn't be nearer the real one than the gap without.", "r²SCAN+U can choose the wrong magnetic order, or give one to a crystal that really has none."], "caution": "Some of these results are doubtful; see the notes after them.", "values": {"electron_mass_mₑ": 3.9, "electron_masses_by_direction_mₑ": {"at 5° from c": 3.0, "at 5° from the normal to the bc plane": 3.8, "along b": 6.3}, "electron_density_of_states_mass_mₑ": 7.0, "effective_density_of_conduction_states_at_300_K_per_cm3": 4.7e+20, "conduction_bottom_at": "zone-boundary point k = (0.5, 0.5, 0)", "distance_to_the_next_conduction_band_of_its_spin_eV": 0.01, "hole_mass_mₑ": "over 50", "hole_masses_by_direction_mₑ": {"along b": "over 50", "at 9° from [10−1]": "over 50", "at 7° from [101]": "over 50"}, "hole_density_of_states_mass_mₑ": 42, "effective_density_of_valence_states_at_300_K_per_cm3": 6.9e+21, "valence_top_at": "zone-boundary point k = (0.5, 0.5, 0)", "distance_to_the_next_valence_band_of_its_spin_eV": 1.31}, "structure": {"cell": {"a": 7.843, "b": 9.209, "c": 7.997, "beta": 116.92}, "sites": [["Na", "4e", 0, 0.3214, 0.25], ["U", "4a", 0, 0, 0], ["Ti", "4e", 0, 0.6602, 0.25], ["O", "4e", 0, 0.0716, 0.25], ["O", "8f", 0.0466, 0.2262, 0.5877], ["O", "8f", 0.1943, 0.4659, 0.8758]], "relaxed_in": "r²SCAN+U (U = 1 eV on uranium and 1.4 eV on Ti)", "starting_structure": "a calculated one from the Alexandria database"}, "ground_state": {"method": "r²SCAN+U", "program": "dft", "energy_above_hull_meV_per_atom": 37, "magnetic_order": "antiferromagnetic"}, "notes_on_the_results": {"notes": ["The valence band comes within 0.02 eV of its top at the zone-boundary point k = (0.5, 0.5, 0) too.", "Holes, whose edge lies at the zone-boundary point k = (0.5, 0.5, 0): 4800 mₑ along b, 5200 at 9° from [10−1] and 6300 at 7° from [101], with a harmonic mean of 5300. Their band comes within 0.02 eV of that edge at the zone-boundary point k = (0.5, 0.5, 0), where the gap counts as direct. Their density-of-states mass, with all bands and valleys, is 42.2 mₑ. At the edge's own wavevector, the next band of its spin lies 1.37 eV lower. Among the states within 0.1 eV of the edge, that vertical distance falls to about 1.31 eV.", "HSE06 puts the conduction bottom at Γ, so the electrons' masses may differ from these.", "HSE06 puts the valence top at Γ, so the holes' masses may differ from these."], "on_the_method": {"known_error": "We have no test on magnets or on bands as narrow as its electrons' and holes', whose masses depend strongly on the functional and the U, and whose real carriers often hop as small polarons."}}, "run_times": {"this_property": ["r²SCAN+U single point with band energies, 5 runs (16 atoms, 144 k-points, spin-polarised): from 24 s (bands at 1 k-point) to 2.1 min (bands at 320 k-points) on 16 vCPUs, summing to 5.3 min.", "BoltzTraP2, band interpolation and Boltzmann transport (16 atoms, 16 bands, 380 irreducible k-points): 8 s on 4 vCPUs (AMD EPYC).", "Together these used 86 vCPU-minutes."]}}